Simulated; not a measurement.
{"formula": "EuAgBi", "space_group": "P6_3/mmc", "property": "Mössbauer parameters", "of": {"nucleus": "151Eu"}, "method": {"name": "r²SCAN+rVV10", "program": "dft", "known_error": "In our tests its isomer shifts missed 26 measured ones by 1.3 mm/s on average, of a range of 14."}, "notes": ["The parameters are for atoms at rest. Velocities are for the γ ray of 21.54 keV. The coupling is eQVzz, for the ground level's tabulated quadrupole moment Q of +903 mb (Stone, IAEA, INDC(NDS)-0833, 2021).", "The isomer shift is against EuF₃, from the density at the nucleus by a straight line that is fitted to the measured shifts of 26 sites. It spreads the shifts of Eu(II) about half as widely again as they are measured. For Eu(III) it has held only in oxides and a fluoride. Beside Cl and Br, r²SCAN left that ion partly divalent, and its shift 4 mm/s too low. We haven't compared this nucleus's calculated couplings with measured ones.", "Spin–orbit coupling is left out, which can move the gradients at and beside Eu and Bi. In our tests it moved some heavy elements' by next to nothing, and Bi's in Bi₂Se₃ by over half.", "The gradients are those of the magnetic state, whose order, uneven filling of the orbitals or slight distortion can give a site a gradient or an asymmetry that the structure's symmetry forbids.", "In a metal, Eu that is really trivalent or of intermediate valence can come out too nearly divalent, with a shift that is several mm/s too low.", "The remaining notes are on the crystal's structure and ground state.", "A real form can lie above another if it is made at high pressure or temperature. DFT can also misrank two forms, as r²SCAN puts rutile above anatase, and hcp Co above bcc.", "r²SCAN can make the volume of a compound of divalent Eu 5% too small."], "caution": "The crystal's structure or ground state is in some doubt; see the notes after the results.", "values": {"sites": {"Eu": {"isomer_shift_mm_per_s": -11.4, "quadrupole_coupling_mm_per_s": 1.37, "Vzz_1e21_V_per_m2": 1.09, "asymmetry": 0, "Vzz_axis": "along c"}}}, "structure": {"cell": {"a": 4.874, "c": 8.095}, "sites": [["Eu", "2a", 0, 0, 0], ["Ag", "2c", "1/3", "2/3", 0.25], ["Bi", "2d", "1/3", "2/3", 0.75]], "relaxed_in": "r²SCAN+rVV10", "starting_structure": "a measured one from the Crystallography Open Database"}, "ground_state": {"method": "r²SCAN+rVV10", "program": "dft", "energy_above_hull_meV_per_atom": 16, "magnetic_order": "ferromagnetic"}, "notes_on_the_results": {"notes": ["No hyperfine field is given, since in our tests at Eu and Gd its contact part was 3 to 8 times the whole measured field.", "The remaining notes are on the crystal's structure and ground state.", "The crystal lies 16 meV per atom above another structure of this formula, one built by analogy with a form of CaAgBi, in space group P6_3mc.", "r²SCAN puts europium's filled 4f states too high, which often closes a gap, and then makes its magnetic order unreliable. In that functional the crystal's electrons nearly fill whole bands, so the real one may well be a semiconductor.", "Spin–orbit coupling takes the ground state's density of states at the Fermi level from 0.16 to 0.28 per eV per atom.", "r²SCAN+rVV10 can choose the wrong magnetic order in a metal."]}, "run_times": {"this_property": ["r²SCAN+rVV10 single point with electric field gradients, 2 runs (6 atoms, spin-polarised): 25 s (1,352 k-points) and 52 s (2,890 k-points) on 16 vCPUs (AMD EPYC)."]}}